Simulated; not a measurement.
{"formula": "NiTi2S4", "space_group": "Cm", "property": "optical response and colour of a metal", "method": {"name": "r²SCAN", "program": "dft", "known_error": "In our tests on 21 metals, its reflectance near 633 nm missed the measured one by 4 percentage points in the median, but by 19 to 28 in copper, TiN and AuAl₂, and in an earlier test by 38 in VN."}, "notes": ["The spectrum is that of independent particles, without local fields or spin–orbit coupling. The free electrons' damping isn't calculated, but taken as 0.1 eV. The transitions between bands are smeared by 0.1 eV, and their lifetimes, which would smooth peaks and dips, are left out.", "A reflectance is a flat surface's at normal incidence, and the colour is that of its mirror reflection in daylight. They and ε are means over polarisations. The film is free-standing and has that mean ε, and the sunlight is AM1.5G. The sphere is far smaller than the wavelength, and a value for a range is a mean over photon energy. The dip is the lowest clear local minimum from 390 to 750 nm, and its place is only rough."], "caution": "Some of these results are doubtful; see the notes after them.", "values": {"unscreened_plasma_energy_of_free_electrons_eV": null, "polarisation_of_plasmon_and_onset": "none, as they are those of the mean ε", "lowest_plasmon_eV": null, "interband_onset_eV": null, "reflectance_percent": {"450 nm": 42, "550 nm": 39, "633 nm": 41, "650 nm": 41}, "permittivity_at_633_nm": {"ε1": 7.1, "ε2": 13}, "dip_in_reflectance": {"wavelength_nm": 510, "reflectance_percent": 37}, "interband_ε2": {"0.5 eV": 20, "0.75 eV": 22, "1 eV": 22, "1.25 eV": 17, "1.5 eV": 14, "2 eV": 13, "3 eV": 13, "5 eV": 6.0}, "colour_CIELAB": {"L*": 69, "a*": 4, "b*": -3, "C*": 5}, "sunlight_absorbed_by_an_opaque_piece_percent": 57, "daylight_through_a_10_nm_film_percent": 36, "width_of_hyperbolic_range_eV": 0.0, "absorption_of_a_small_sphere_in_water_um2_per_um3": {"400 to 700 nm": 13, "700 to 1350 nm": 5.7}, "mean_interband_ε2_from_800_to_2500_nm": 19}, "structure": {"cell": {"a": 12.891, "b": 3.496, "c": 5.985, "beta": 117.44}, "sites": [["Ni", "2a", 0, 0, 0], ["Ti", "2a", 0.1856, 0, 0.5095], ["Ti", "2a", 0.6737, 0, 0.0141], ["S", "2a", 0.0582, 0, 0.714], ["S", "2a", 0.3009, 0, 0.2953], ["S", "2a", 0.5552, 0, 0.2345], ["S", "2a", 0.805, 0, 0.8035]], "relaxed_in": "r²SCAN", "starting_structure": "a guess, made by putting other elements into another crystal's structure, and relaxing or resizing it with learned potentials"}, "ground_state": {"method": "r²SCAN", "program": "dft", "energy_above_hull_meV_per_atom": 0, "magnetic_order": "none"}, "notes_on_the_results": {"notes": ["In this method it is a semimetal, whose few free carriers depend on how the Fermi level is smeared. Their plasma energy comes out about 0.6 eV (0.7 at 9° from c, 0.6 along b and 0.4 nearly perpendicular to the bc plane), which is too rough to count as a value, and the plasmon gets none either.", "Up to 8 eV, the mean ε₂ of the transitions between bands has local peaks of 23 at 0.8 eV and 14 at 2.8 eV. It is already over 1 at 0.3 eV, the lowest energy that is looked at, so no onset is given.", "At 633 nm, depending on the polarisation, the reflectance runs from 38 to 44%, a contrast of 6 points.", "The absorption of a small sphere of it in water has no strong, clear peak between 0.5 and 5 eV, but rises to 48 μm² per μm³ by 5 eV. The sphere's plasmon needs ε₁ near −3.5 and a small ε₂.", "From 6.80 eV to 7.84 eV, ε₁ is negative for one polarisation and positive for another, and that is the widest of several such stretches. But to count as hyperbolic it has to be larger in size than ε₂ in both, and no such range is 0.05 eV wide. Within that stretch it comes nearest at 7.22 eV, where ε is −0.58 + 4.2i along b and 0.72 + 5.4i at 15° from a.", "The remaining notes are on the crystal's structure and ground state.", "The ground state's bands, in r²SCAN, touch or overlap only slightly, and that functional can close a real gap."]}, "run_times": {"this_property": ["r²SCAN single point with independent-particle optics (7 atoms, 512 k-points, 256-point k-mesh for the optics, 85 bands, k·p interpolation between the k-points): 70 s on 4 vCPUs (AMD EPYC)."]}}